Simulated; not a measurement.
{"formula": "BiCuP2Se6", "space_group": "R-3", "property": "dielectric response", "method": {"name": "r²SCAN perturbation theory for the field, and r²SCAN+rVV10 finite displacements for the vibrations, at 0 K", "program": "dft", "known_error": "In our tests of r²SCAN on salts of Pb or Bi, without spin–orbit coupling, the static permittivity was typically 17% from the measured one and up to 68% (12 crystals), and no electronic permittivity under 10 was compared with a measurement."}, "notes": ["Our six compounds of Cu had electronic permittivities 15 to 38% too high.", "The indices and the reflectance, at normal incidence, hold well below the gap and above the vibrations, and the polarisability is by Clausius and Mossotti's relation. A single permittivity is a mean over directions, and the single index and the reflectance follow from the mean electronic permittivity. The principal indices are listed lowest first, and the birefringence is their spread.", "Tensors have x along a and y in the plane of a and b, and a Born tensor is that of the atom at its site's listed position, with a row for each direction of the field. An element's sites are numbered in the structure's order.", "The listed frequencies are harmonic, at Γ and transverse, with each degenerate set given once. Stability away from Γ wasn't calculated.", "The remaining notes are on the crystal's structure and ground state.", "r²SCAN+rVV10 puts Cu's and Ag's filled d levels too high, so such a compound's gap is typically 0.6 to 1.1 eV too narrow, and can close.", "With spin–orbit coupling a gap in r²SCAN+rVV10 is usually too narrow, so it needn't be nearer the real one than the gap without."], "caution": "Some of these results are doubtful; see the notes after them.", "values": {"static_permittivity": 15.0, "electronic_permittivity": 9.28, "ionic_permittivity": 5.75, "refractive_index": 3.05, "principal_refractive_indices": [2.49, 3.289, 3.289], "birefringence": 0.799, "reflectance_below_the_gap": 0.256, "electronic_polarisability_Å3_per_formula_unit": 44.2, "static_permittivity_tensor": [[19.0, 0, 0], [0, 19.0, 0], [0, 0, 7.05]], "electronic_permittivity_tensor": [[10.8, 0, 0], [0, 10.8, 0], [0, 0, 6.2]], "born_charges_e": [{"site": "Bi", "mean": 4.67, "tensor": [[5.69, 0.49, 0], [-0.49, 5.69, 0], [0, 0, 2.63]]}, {"site": "Cu", "mean": 0.63, "tensor": [[0.8, -0.26, 0], [0.26, 0.8, 0], [0, 0, 0.3]]}, {"site": "P1", "mean": 1.85, "tensor": [[2.6, -1.43, 0], [1.43, 2.6, 0], [0, 0, 0.34]]}, {"site": "P2", "mean": 1.72, "tensor": [[2.46, 0.61, 0], [-0.61, 2.46, 0], [0, 0, 0.23]]}, {"site": "Se1", "mean": -1.39, "tensor": [[-2.38, -0.77, 0.86], [-0.57, -1.16, -0.4], [0.3, 0.01, -0.64]]}, {"site": "Se2", "mean": -1.56, "tensor": [[-1.05, 0.67, -0.57], [0.08, -3.11, 0.53], [-0.52, 0.25, -0.52]]}], "infrared_active_frequencies_cm-1": [42, 48, 60, 72, 99, 99, 110, 140, 141, 149, 160, 183, 210, 212, 295, 408, 448, 449], "permittivity_that_each_adds": [0.17, 0.01, 0.0, 1.34, 0.18, 1.17, 1.56, 0.26, 0.0, 0.03, 0.48, 0.05, 0.04, 0.0, 0.02, 0.24, 0.19, 0.0], "other_optical_frequencies_cm-1": [22, 38, 49, 50, 68, 75, 101, 105, 115, 140, 145, 152, 158, 183, 209, 210, 296, 408, 447, 449], "highest_polar_longitudinal_frequency_cm-1": 455}, "structure": {"cell": {"a": 6.569, "c": 40.469}, "sites": [["Bi", "6c", 0, 0, 0.0909], ["Cu", "6c", 0, 0, 0.3837], ["P", "6c", 0, 0, 0.2205], ["P", "6c", 0, 0, 0.2765], ["Se", "18f", 0.0059, 0.3544, 0.3723], ["Se", "18f", 0.0093, 0.6245, 0.1272]], "relaxed_in": "r²SCAN+rVV10", "starting_structure": "a calculated one from the Open Quantum Materials Database"}, "ground_state": {"method": "r²SCAN+rVV10", "program": "dft", "energy_above_hull_meV_per_atom": 5, "magnetic_order": "none"}, "notes_on_the_results": {"notes": ["Of the 5.75 that the ions add to the mean permittivity, 1.56 comes from the vibration at 110 cm⁻¹ (kinetic energy 83% Se), 1.34 from that at 72 cm⁻¹ (45% Se, 42% Bi and 12% Cu) and 1.17 from that at 99 cm⁻¹ (75% Se and 16% Bi). The lowest vibration that adds 0.1 or more is at 42 cm⁻¹ (85% Se), and adds 0.17. The polar vibrations' mean frequency, weighted by what each adds and taken over inverse squares, is 93 cm⁻¹.", "The lowest optical vibration's kinetic energy is 54% Se and 31% Bi, and the highest one's 95% P.", "With so narrow a gap the electronic permittivity can be far off.", "The structure's symmetry forbids piezoelectricity.", "The remaining notes are on the crystal's structure and ground state.", "The ground state's band edges weren't searched for again with spin–orbit coupling, so its gap with that may be too wide."]}, "run_times": {"this_property": ["r²SCAN+rVV10 finite-difference Γ-point phonons with their ground state (20 atoms, 32 k-points): 3.5 min on 16 vCPUs (AMD EPYC).", "r²SCAN DFPT permittivity and Born charges with their ground state (20 atoms, 32 k-points, 108-point k-mesh for the density and further k-points of its own for the field's response): 4.0 min on 16 vCPUs (AMD EPYC).", "Together these used 2.0 vCPU-hours."]}}